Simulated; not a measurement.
{"formula": "LaMgCo2", "space_group": "Amm2", "property": "altermagnetism and spin splitting", "method": {"name": "r²SCAN", "program": "dft", "known_error": "Its classing of a given order agreed with a second analysis for all 137 antiferromagnets in our tests, so it is as sure as the calculated order and structure."}, "notes": ["The remaining notes are on the crystal's structure and ground state.", "r²SCAN puts the magnetic metals Cr, Fe and Co too low in energy beside many of their compounds, so one that has been made can seem unstable, most of all where that element is among its competing phases.", "r²SCAN can give a metal moments that are too large, or that the real one lacks, and can choose the wrong order."], "caution": "The crystal's structure or ground state is in some doubt; see the notes after the results.", "values": {"is_altermagnet": false, "largest_spin_moment_within_a_sphere_μB": 1.58}, "structure": {"cell": {"a": 3.865, "b": 4.149, "c": 10.031}, "sites": [["La", "2a", 0, 0, 0], ["Mg", "2b", 0.5, 0, 0.2882], ["Co", "2a", 0, 0, 0.7158], ["Co", "2b", 0.5, 0, 0.6088]], "relaxed_in": "r²SCAN", "starting_structure": "a calculated one from the Alexandria database"}, "ground_state": {"method": "r²SCAN", "program": "dft", "energy_above_hull_meV_per_atom": 174, "magnetic_order": "antiferromagnetic"}, "notes_on_the_results": {"notes": ["In the calculated order, spins are parallel out to 3.87 Å, and opposed in all of the Co1–Co1 pairs at 4.15 Å and in all of the Co2–Co2 pairs at 4.15 Å. An element's sites are numbered as they come in the structure. The real crystal's pattern can be another.", "It isn't an altermagnet, since a translation takes one spin's atoms to the other's, which makes the two spins' bands the same at every k-point. None of the orders that were searched is one.", "The remaining notes are on the crystal's structure and ground state.", "In its magnetic order, a distortion strains the crystal by up to 0.2% and shifts atoms by up to 0.03 Å, which is averaged out in the structure that is given."]}}